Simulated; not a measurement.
{"material": "VB on Ge(001)", "family": "metallic compounds on silicon and germanium", "design": {"semiconductor": "Ge", "face": "(001)", "contact": "VB"}, "name": "VB on Ge(001)", "semiconductor": "Ge", "semiconductor_face": "(001)", "contact": "VB", "contact_structure": "relaxed from COD 2107291", "contact_space_group": "Cmcm", "spin": "none, so any magnetic order is left out", "terminating_element": null, "segregated_element": null, "method": "Periodic cells of alternating semiconductor and contact, each with two interfaces and its own orientation of the contact, which takes the strain. The learned potential PET-MAD chose each cell's endings and arrangement. Our DFT code then relaxed all but the semiconductor's middle in r²SCAN (PAW, 480 eV). A barrier joins r²SCAN's Fermi level to the bulk's HSE06 band edges through the electrostatic potential in that middle, with spin–orbit coupling in the valence edge. It and the interface energy are means of the cell's two interfaces. The interface energy is against the bulk semiconductor and the strained contact, whose strain energy is the learned potential's, at the chemical potentials given, and against the pure element for any added atoms. A relaxation has settled once its forces are under 0.12 eV/Å and the next step promises under 0.03 eV, or once they are under 0.35 eV/Å and two steps have gained under 0.03 eV.", "check_against_measurements": {"summary": "This method failed its comparison with measurements on such contacts. Against published barriers of 12 compound contacts on Si and Ge, half of them sputtered nitrides and most with one reading, it was 0.30 eV off (root mean square). The difference between two contacts was 0.36 eV off, which is worse than the 0.26 eV of predicting none, and had the right sign in only 7 of 18 pairs that differ by 0.2 eV or more. Three of the nitrides, including the worst miss, had an amorphous layer at the interface, which the calculation lacks, but it fails without them too. SiGe and interface energies are unchecked. So these values are this method's, and aren't known to be a real contact's.", "properties": {}}, "known_limit": "In the comparison with measurements, six of the seven contacts on Ge whose electron barriers were calculated under 0.35 eV measure 0.49 to 0.60 eV. So a low calculated electron barrier on Ge, or a high one for holes, is probably not a real contact's.", "notes": ["every interface is clean and at 0 K; the search lets the outer 3 to 4 Å of each crystal mix, which for a reactive metal can take up most or all of the contact, as that may be only 11 Å thick", "the search is short and can miss the lowest arrangement, and the barriers have no image lowering or band bending", "the k-mesh is shifted to leave out the zone's centre, so states at a band's very edge aren't sampled; a negative barrier means that the Fermi level lies in the band, and its size is rough", "VASP supplied the band edges' small steps from the k-mesh to the true extrema, and the spin–orbit shift"], "caution": "Some of these results are doubtful; see the notes after them.", "electron_barrier_eV": 0.59, "hole_barrier_eV": 0.06, "hse06_band_gap_eV": 0.65, "interface_energy_J_per_m2": 2.37, "values_are": "means over the cells", "cells_without_a_result": 0, "barrier_standard_error_eV": 0.1, "barrier_standard_error_is": "from the 0.14 eV by which such a contact's cells usually scatter", "chemical_potentials_against_the_elements_eV": {"Ge": 0.0, "V": -0.92, "B": -0.92}, "cells": [{"contact_face": "(010)", "contact_strains_percent": [1.1, -1.3], "area_angstrom2": 80.5, "formula": "B72Ge73V72", "electron_barrier_eV": 0.67, "hole_barrier_eV": -0.02, "interface_energy_J_per_m2": 2.22, "depth_of_the_deepest_atom_whose_bonding_differs_from_the_bulks_angstrom": 4.2, "k_mesh": [4, 4, 1], "largest_force_eV_per_angstrom": 0.115, "relaxation_settled": true, "thickest_mixed_layer_angstrom": 0.0, "contact_atoms": 144, "contact_atoms_over_3.6_angstrom_from_the_semiconductors": 98, "structure_from_the_learned_potential": {"lattice_angstrom": [[4.013, 8.027, 0.0], [-8.027, 4.013, 0.0], [-4.1, -2.325, 36.357]], "species": ["V", "V", "V", "V", "V", "V", "V", "V", "V", "B", "B", "B", "B", "B", "B", "B", "B", "B", "B", "B", "B", "B", "B", "B", "B", "B", "B", "V", "V", "V", "V", "V", "V", "V", "V", "V", "Ge", "Ge", "Ge", "Ge", "Ge", "Ge", "Ge", "Ge", "Ge", "Ge", "Ge", "Ge", "Ge", "Ge", "Ge", "Ge", "Ge", "Ge", "Ge", "Ge", "Ge", "Ge", "Ge", "Ge", "Ge", "Ge", "Ge", "Ge", "Ge", "Ge", "Ge", "Ge", "Ge", "Ge", "Ge", "Ge", "Ge", "Ge", "Ge", "Ge", "Ge", "Ge", "Ge", "Ge", "Ge", "Ge", "Ge", "Ge", "Ge", "Ge", "Ge", "Ge", "Ge", "Ge", "Ge", "Ge", "Ge", "Ge", "Ge", "Ge", "Ge", "Ge", "Ge", "Ge", "Ge", "Ge", "Ge", "Ge", "Ge", "Ge", "Ge", "Ge", "Ge", "V", "V", "V", "V", "V", "V", "V", "V", "V", "B", "B", "B", "B", "B", "B", "B", "B", "B", "B", "B", "B", "B", "B", "B", "B", "B", "B", "V", "V", "V", "V", "V", "V", "V", "V", "V", "V", "V", "V", "V", "V", "V", "V", "V", "V", "B", "B", "B", "B", "B", "B", "B", "B", "B", "B", "B", "B", "B", "B", "B", "B", "B", "B", "V", "V", "V", "V", "V", "V", "V", "V", "V", "V", "V", "V", "V", "V", "V", "V", "V", "V", "B", "B", "B", "B", "B", "B", "B", "B", "B", "B", "B", "B", "B", "B", "B", "B", "B", "B", "V", "V", "V", "V", "V", "V", "V", "V", "V"], "cartesian_positions_angstrom": [[1.38, 5.245, -13.21], [-3.97, 7.921, -13.213], [-1.299, 6.585, -13.203], [-2.637, 3.907, -13.195], [2.712, 7.92, -13.193], [0.037, 2.575, -13.196], [-5.313, 5.245, -13.196], [-2.634, 10.598, -13.195], [0.043, 9.251, -13.186], [-0.636, 4.585, -12.513], [0.718, 7.239, -12.498], [-4.641, 9.928, -12.513], [-3.308, 5.915, -12.503], [-5.975, 7.251, -12.518], [-4.632, 3.229, -12.49], [-1.969, 8.59, -12.499], [-7.331, 4.586, -12.496], [-1.968, 1.898, -12.483], [-5.288, 8.579, -11.58], [-3.971, 4.578, -11.565], [1.381, 8.571, -11.54], [-1.298, 3.25, -11.56], [-2.654, 7.257, -11.566], [-3.983, 11.272, -11.564], [-6.654, 5.928, -11.546], [-1.298, 9.918, -11.537], [0.037, 5.911, -11.531], [0.728, 3.936, -10.879], [-5.987, 3.911, -10.865], [-0.636, 7.894, -10.846], [-1.978, 5.272, -10.829], [2.052, 6.515, -10.809], [-3.308, 9.257, -10.84], [-3.292, 2.549, -10.789], [-4.648, 6.588, -10.826], [-0.639, 1.258, -10.799], [-3.968, 4.555, -9.234], [-6.685, 5.898, -9.26], [1.407, 8.429, -9.208], [-1.311, 9.911, -9.241], [-4.018, 11.22, -9.242], [-1.273, 3.41, -9.231], [-2.538, 7.282, -9.197], [-5.999, 8.403, -8.697], [-3.991, 8.013, -7.229], [-0.221, 8.153, -7.299], [0.032, 3.986, -7.121], [-7.291, 3.987, -6.967], [-4.697, 4.056, -6.897], [0.006, 10.037, -5.695], [-4.051, 6.073, -5.671], [-3.962, 10.004, -5.687], [0.01, 1.988, -5.685], [-0.029, 6.083, -5.769], [2.007, 6.02, -4.257], [-2.007, 2.007, -4.257], [-2.007, 6.02, -4.257], [-2.007, 10.033, -4.257], [-6.02, 6.02, -4.257], [2.007, 8.027, -2.838], [-2.007, 4.013, -2.838], [-2.007, 8.027, -2.838], [-6.02, 4.013, -2.838], [-6.02, 8.027, -2.838], [-4.013, 8.027, -1.419], [0.0, 0.0, -1.419], [0.0, 4.013, -1.419], [0.0, 8.027, -1.419], [-4.013, 4.013, -1.419], [-4.013, 10.033, 0.0], [0.0, 2.007, 0.0], [0.0, 6.02, 0.0], [0.0, 10.033, 0.0], [-4.013, 6.02, 0.0], [-2.007, 6.02, 1.419], [-2.007, 10.033, 1.419], [-6.02, 6.02, 1.419], [2.007, 6.02, 1.419], [-2.007, 2.007, 1.419], [-2.007, 8.027, 2.838], [-6.02, 4.013, 2.838], [-6.02, 8.027, 2.838], [2.007, 8.027, 2.838], [-2.007, 4.013, 2.838], [0.0, 4.013, 4.257], [0.0, 8.027, 4.257], [-4.013, 4.013, 4.257], [-4.013, 8.027, 4.257], [0.0, 0.0, 4.257], [0.098, 5.994, 5.654], [-0.007, 10.023, 5.719], [-3.718, 5.982, 5.692], [-3.984, 10.1, 5.753], [-0.223, 2.015, 5.758], [-6.763, 7.348, 7.245], [2.001, 6.522, 7.08], [-2.168, 1.089, 7.176], [-1.967, 10.821, 7.038], [-1.728, 5.856, 7.269], [-5.489, 5.283, 7.178], [-2.034, 4.303, 9.402], [-6.035, 2.81, 9.549], [0.534, 2.886, 9.548], [-3.405, 8.232, 9.37], [-3.282, 1.593, 9.462], [-0.795, 6.962, 9.455], [-0.709, 0.29, 9.502], [1.942, 5.637, 9.511], [-4.704, 5.564, 9.55], [-4.042, 3.568, 11.106], [-5.417, 7.603, 11.114], [-0.052, 4.939, 11.114], [-4.066, 10.284, 11.122], [-1.361, 8.922, 11.124], [-2.717, 6.244, 11.146], [-1.388, 2.267, 11.166], [1.288, 7.609, 11.128], [-6.722, 4.909, 11.13], [0.625, 2.922, 11.86], [-3.389, 1.58, 11.867], [-2.051, 4.256, 11.874], [-0.712, 6.928, 11.863], [-4.727, 5.585, 11.858], [-0.713, 0.249, 11.841], [-3.392, 8.267, 11.792], [-6.057, 2.908, 11.862], [1.957, 5.601, 11.861], [-2.725, 2.92, 12.812], [1.291, 4.26, 12.793], [-5.388, 4.246, 12.793], [-4.062, 6.937, 12.778], [-1.379, 5.593, 12.805], [-2.721, 9.596, 12.776], [-0.043, 8.268, 12.805], [2.632, 6.936, 12.792], [-0.038, 1.578, 12.8], [-6.063, 6.262, 13.492], [-3.391, 4.926, 13.5], [-0.711, 3.589, 13.503], [-2.058, 7.601, 13.486], [-2.048, 0.912, 13.497], [-4.729, 2.245, 13.498], [0.625, 6.264, 13.5], [-4.725, 8.937, 13.482], [-7.4, 3.583, 13.491], [1.294, 4.257, 15.14], [-4.058, 6.932, 15.134], [-1.384, 5.595, 15.142], [-0.044, 1.581, 15.14], [-5.397, 4.256, 15.14], [-2.72, 2.918, 15.145], [2.632, 6.931, 15.138], [-2.722, 9.606, 15.134], [-0.046, 8.269, 15.142], [-6.065, 6.262, 15.818], [-3.391, 4.926, 15.82], [-0.714, 3.587, 15.821], [-7.402, 3.586, 15.817], [-4.729, 2.249, 15.82], [-2.052, 0.911, 15.82], [-4.727, 8.938, 15.816], [-2.053, 7.601, 15.817], [0.624, 6.263, 15.82], [-5.395, 7.6, 16.82], [-2.722, 6.264, 16.822], [-0.044, 4.925, 16.823], [-6.734, 4.925, 16.822], [-4.059, 3.587, 16.823], [-1.382, 2.249, 16.824], [-4.058, 10.275, 16.82], [-1.384, 8.938, 16.822], [1.293, 7.6, 16.823], [-4.728, 5.595, 17.502], [-2.052, 4.257, 17.503], [0.625, 2.919, 17.502], [-6.066, 2.918, 17.502], [-3.39, 1.581, 17.502], [-0.714, 0.242, 17.502], [-3.39, 8.27, 17.502], [-0.715, 6.933, 17.503], [1.962, 5.594, 17.503], [-5.396, 7.602, 19.15], [-2.721, 6.265, 19.15], [-0.045, 4.927, 19.15], [-6.734, 4.926, 19.148], [-4.059, 3.589, 19.149], [-1.383, 2.251, 19.148], [-4.059, 10.276, 19.149], [-1.384, 8.939, 19.15], [1.292, 7.601, 19.15], [-4.728, 5.595, 19.829], [-2.053, 4.258, 19.828], [0.624, 2.92, 19.828], [-6.066, 2.919, 19.828], [-3.392, 1.581, 19.827], [-0.715, 0.243, 19.827], [-3.391, 8.27, 19.833], [-0.716, 6.933, 19.832], [1.961, 5.595, 19.831], [-4.059, 6.932, 20.836], [-1.384, 5.596, 20.835], [1.293, 4.258, 20.834], [-5.397, 4.258, 20.83], [-2.721, 2.92, 20.828], [-0.045, 1.582, 20.826], [-2.721, 9.608, 20.834], [-0.047, 8.271, 20.833], [2.63, 6.932, 20.833], [-3.391, 4.927, 21.514], [-0.714, 3.589, 21.508], [-6.064, 6.264, 21.512], [-4.728, 2.252, 21.511], [-2.054, 0.914, 21.507], [-7.403, 3.588, 21.509], [-2.053, 7.601, 21.518], [0.622, 6.265, 21.516], [-4.728, 8.939, 21.517]]}, "structure_relaxed_in_r2scan": {"lattice_angstrom": [[4.013, 8.027, 0.0], [-8.027, 4.013, 0.0], [-4.108, -2.315, 36.356]], "species": ["V", "V", "V", "V", "V", "V", "V", "V", "V", "B", "B", "B", "B", "B", "B", "B", "B", "B", "B", "B", "B", "B", "B", "B", "B", "B", "B", "V", "V", "V", "V", "V", "V", "V", "V", "V", "Ge", "Ge", "Ge", "Ge", "Ge", "Ge", "Ge", "Ge", "Ge", "Ge", "Ge", "Ge", "Ge", "Ge", "Ge", "Ge", "Ge", "Ge", "Ge", "Ge", "Ge", "Ge", "Ge", "Ge", "Ge", "Ge", "Ge", "Ge", "Ge", "Ge", "Ge", "Ge", "Ge", "Ge", "Ge", "Ge", "Ge", "Ge", "Ge", "Ge", "Ge", "Ge", "Ge", "Ge", "Ge", "Ge", "Ge", "Ge", "Ge", "Ge", "Ge", "Ge", "Ge", "Ge", "Ge", "Ge", "Ge", "Ge", "Ge", "Ge", "Ge", "Ge", "Ge", "Ge", "Ge", "Ge", "Ge", "Ge", "Ge", "Ge", "Ge", "Ge", "Ge", "V", "V", "V", "V", "V", "V", "V", "V", "V", "B", "B", "B", "B", "B", "B", "B", "B", "B", "B", "B", "B", "B", "B", "B", "B", "B", "B", "V", "V", "V", "V", "V", "V", "V", "V", "V", "V", "V", "V", "V", "V", "V", "V", "V", "V", "B", "B", "B", "B", "B", "B", "B", "B", "B", "B", "B", "B", "B", "B", "B", "B", "B", "B", "V", "V", "V", "V", "V", "V", "V", "V", "V", "V", "V", "V", "V", "V", "V", "V", "V", "V", "B", "B", "B", "B", "B", "B", "B", "B", "B", "B", "B", "B", "B", "B", "B", "B", "B", "B", "V", "V", "V", "V", "V", "V", "V", "V", "V"], "cartesian_positions_angstrom": [[1.389, 5.232, -13.213], [-3.959, 7.91, -13.211], [-1.286, 6.577, -13.208], [-2.628, 3.895, -13.202], [2.725, 7.909, -13.202], [0.047, 2.563, -13.198], [-5.304, 5.239, -13.189], [-2.625, 10.586, -13.193], [0.055, 9.242, -13.193], [-0.629, 4.578, -12.519], [0.73, 7.227, -12.503], [-4.635, 9.921, -12.5], [-3.294, 5.901, -12.506], [-5.963, 7.246, -12.509], [-4.63, 3.218, -12.494], [-1.956, 8.577, -12.509], [-7.316, 4.579, -12.497], [-1.957, 1.888, -12.498], [-5.27, 8.573, -11.556], [-3.96, 4.568, -11.57], [1.392, 8.561, -11.559], [-1.292, 3.24, -11.574], [-2.641, 7.244, -11.57], [-3.973, 11.263, -11.565], [-6.644, 5.926, -11.55], [-1.285, 9.898, -11.549], [0.047, 5.901, -11.534], [0.734, 3.952, -10.865], [-5.978, 3.89, -10.865], [-0.63, 7.853, -10.842], [-1.952, 5.268, -10.807], [2.052, 6.51, -10.776], [-3.288, 9.242, -10.82], [-3.291, 2.532, -10.793], [-4.626, 6.593, -10.806], [-0.624, 1.251, -10.799], [-3.962, 4.539, -9.239], [-6.685, 5.882, -9.237], [1.355, 8.413, -9.234], [-1.276, 9.849, -9.219], [-4.031, 11.184, -9.235], [-1.217, 3.41, -9.242], [-2.556, 7.279, -9.21], [-6.063, 8.392, -8.659], [-4.019, 8.008, -7.232], [-0.166, 8.178, -7.255], [0.002, 3.96, -7.096], [-7.283, 3.981, -6.974], [-4.693, 4.066, -6.9], [0.003, 10.06, -5.678], [-4.058, 6.077, -5.668], [-3.961, 10.003, -5.696], [0.014, 1.969, -5.675], [-0.04, 6.084, -5.774], [2.007, 6.02, -4.257], [-2.007, 2.007, -4.257], [-2.007, 6.02, -4.257], [-2.007, 10.033, -4.257], [-6.02, 6.02, -4.257], [2.007, 8.027, -2.838], [-2.007, 4.013, -2.838], [-2.007, 8.027, -2.838], [-6.02, 4.013, -2.838], [-6.02, 8.027, -2.838], [-4.013, 8.027, -1.419], [0.0, 0.0, -1.419], [0.0, 4.013, -1.419], [0.0, 8.027, -1.419], [-4.013, 4.013, -1.419], [-4.013, 10.033, 0.0], [0.0, 2.007, 0.0], [0.0, 6.02, 0.0], [0.0, 10.033, 0.0], [-4.013, 6.02, 0.0], [-2.007, 6.02, 1.419], [-2.007, 10.033, 1.419], [-6.02, 6.02, 1.419], [2.007, 6.02, 1.419], [-2.007, 2.007, 1.419], [-2.007, 8.027, 2.838], [-6.02, 4.013, 2.838], [-6.02, 8.027, 2.838], [2.007, 8.027, 2.838], [-2.007, 4.013, 2.838], [0.0, 4.013, 4.257], [0.0, 8.027, 4.257], [-4.013, 4.013, 4.257], [-4.013, 8.027, 4.257], [0.0, 0.0, 4.257], [0.067, 5.984, 5.669], [-0.002, 10.026, 5.716], [-3.718, 5.992, 5.69], [-3.977, 10.1, 5.742], [-0.262, 2.008, 5.725], [-6.806, 7.302, 7.237], [2.003, 6.504, 7.041], [-2.176, 1.064, 7.131], [-1.96, 10.833, 7.02], [-1.763, 5.847, 7.276], [-5.473, 5.283, 7.191], [-2.026, 4.34, 9.457], [-6.072, 2.825, 9.524], [0.58, 2.891, 9.557], [-3.355, 8.291, 9.298], [-3.275, 1.567, 9.481], [-0.832, 6.942, 9.501], [-0.738, 0.293, 9.495], [1.978, 5.648, 9.456], [-4.703, 5.582, 9.535], [-4.041, 3.571, 11.114], [-5.404, 7.621, 11.096], [-0.044, 4.953, 11.099], [-4.064, 10.29, 11.116], [-1.361, 8.926, 11.117], [-2.734, 6.252, 11.152], [-1.38, 2.286, 11.172], [1.277, 7.6, 11.131], [-6.725, 4.91, 11.132], [0.632, 2.928, 11.865], [-3.386, 1.583, 11.869], [-2.051, 4.264, 11.871], [-0.719, 6.933, 11.868], [-4.729, 5.593, 11.866], [-0.715, 0.252, 11.85], [-3.389, 8.274, 11.804], [-6.059, 2.911, 11.872], [1.962, 5.604, 11.862], [-2.724, 2.925, 12.824], [1.294, 4.264, 12.801], [-5.39, 4.254, 12.807], [-4.065, 6.944, 12.797], [-1.379, 5.596, 12.817], [-2.722, 9.601, 12.792], [-0.045, 8.272, 12.814], [2.634, 6.942, 12.802], [-0.037, 1.582, 12.81], [-6.062, 6.266, 13.501], [-3.391, 4.933, 13.502], [-0.711, 3.589, 13.504], [-2.057, 7.605, 13.499], [-2.047, 0.916, 13.502], [-4.729, 2.248, 13.502], [0.628, 6.27, 13.503], [-4.724, 8.94, 13.49], [-7.4, 3.589, 13.497], [1.296, 4.26, 15.142], [-4.057, 6.936, 15.14], [-1.383, 5.598, 15.146], [-0.042, 1.584, 15.144], [-5.396, 4.258, 15.144], [-2.718, 2.922, 15.146], [2.632, 6.934, 15.141], [-2.721, 9.61, 15.139], [-0.045, 8.271, 15.143], [-6.063, 6.266, 15.824], [-3.389, 4.929, 15.824], [-0.712, 3.59, 15.825], [-7.402, 3.59, 15.822], [-4.727, 2.252, 15.825], [-2.05, 0.915, 15.825], [-4.725, 8.942, 15.821], [-2.051, 7.603, 15.824], [0.625, 6.266, 15.824], [-5.395, 7.604, 16.826], [-2.72, 6.266, 16.827], [-0.043, 4.928, 16.826], [-6.733, 4.927, 16.826], [-4.057, 3.59, 16.826], [-1.381, 2.252, 16.828], [-4.057, 10.279, 16.825], [-1.383, 8.941, 16.826], [1.294, 7.603, 16.826], [-4.727, 5.597, 17.508], [-2.05, 4.259, 17.509], [0.625, 2.921, 17.509], [-6.065, 2.921, 17.508], [-3.389, 1.584, 17.51], [-0.712, 0.244, 17.508], [-3.39, 8.273, 17.508], [-0.712, 6.935, 17.51], [1.964, 5.596, 17.509], [-5.395, 7.604, 19.149], [-2.718, 6.265, 19.149], [-0.043, 4.929, 19.149], [-6.733, 4.928, 19.147], [-4.057, 3.59, 19.147], [-1.381, 2.252, 19.147], [-4.058, 10.278, 19.148], [-1.383, 8.941, 19.148], [1.294, 7.603, 19.149], [-4.726, 5.596, 19.828], [-2.05, 4.259, 19.828], [0.626, 2.922, 19.83], [-6.065, 2.922, 19.828], [-3.388, 1.583, 19.827], [-0.714, 0.244, 19.83], [-3.389, 8.271, 19.831], [-0.713, 6.934, 19.83], [1.963, 5.596, 19.834], [-4.056, 6.933, 20.834], [-1.381, 5.597, 20.832], [1.295, 4.26, 20.836], [-5.394, 4.259, 20.829], [-2.72, 2.92, 20.828], [-0.043, 1.583, 20.829], [-2.72, 9.608, 20.832], [-0.044, 8.273, 20.833], [2.63, 6.934, 20.836], [-3.388, 4.927, 21.511], [-0.714, 3.589, 21.512], [-6.062, 6.265, 21.511], [-4.726, 2.253, 21.509], [-2.051, 0.916, 21.511], [-7.401, 3.59, 21.509], [-2.05, 7.602, 21.514], [0.622, 6.267, 21.516], [-4.726, 8.94, 21.518]]}}, {"contact_face": "(001)", "contact_strains_percent": [0.3, -0.7], "area_angstrom2": 96.6, "formula": "B81Ge110V81", "electron_barrier_eV": 0.51, "hole_barrier_eV": 0.14, "interface_energy_J_per_m2": 2.51, "k_mesh": [4, 2, 1], "largest_force_eV_per_angstrom": 0.027, "relaxation_settled": true, "thickest_mixed_layer_angstrom": 0.1, "contact_atoms": 162, "contact_atoms_over_3.6_angstrom_from_the_semiconductors": 101, "structure_from_the_learned_potential": {"lattice_angstrom": [[8.027, 0.0, 0.0], [0.0, 12.04, 0.0], [-0.498, -2.778, 40.375]], "species": ["B", "B", "B", "B", "B", "B", "V", "V", "V", "B", "V", "V", "V", "B", "V", "V", "V", "V", "V", "V", "V", "V", "B", "B", "B", "B", "V", "B", "B", "B", "V", "B", "B", "B", "B", "B", "B", "B", "B", "B", "V", "V", "V", "V", "V", "V", "V", "V", "Ge", "Ge", "Ge", "Ge", "Ge", "Ge", "Ge", "V", "Ge", "Ge", "Ge", "Ge", "Ge", "Ge", "Ge", "Ge", "Ge", "Ge", "Ge", "Ge", "Ge", "Ge", "Ge", "Ge", "Ge", "Ge", "Ge", "Ge", "Ge", "Ge", "Ge", "Ge", "Ge", "Ge", "Ge", "Ge", "Ge", "Ge", "Ge", "Ge", "Ge", "Ge", "Ge", "Ge", "Ge", "Ge", "Ge", "Ge", "Ge", "Ge", "Ge", "Ge", "Ge", "Ge", "Ge", "Ge", "Ge", "Ge", "Ge", "Ge", "Ge", "Ge", "Ge", "Ge", "Ge", "Ge", "Ge", "Ge", "Ge", "Ge", "Ge", "Ge", "Ge", "Ge", "Ge", "Ge", "Ge", "Ge", "Ge", "Ge", "Ge", "Ge", "Ge", "Ge", "Ge", "Ge", "Ge", "Ge", "Ge", "Ge", "Ge", "Ge", "Ge", "Ge", "Ge", "Ge", "Ge", "Ge", "Ge", "Ge", "Ge", "Ge", "Ge", "Ge", "Ge", "Ge", "Ge", "Ge", "Ge", "Ge", "Ge", "B", "V", "V", "V", "V", "V", "V", "V", "V", "B", "B", "B", "B", "B", "B", "B", "B", "B", "B", "B", "B", "B", "V", "V", "V", "V", "B", "B", "B", "V", "V", "V", "V", "V", "V", "V", "V", "V", "V", "V", "B", "B", "B", "V", "B", "B", "B", "B", "B", "V", "V", "V", "V", "V", "V", "V", "V", "B", "B", "B", "B", "B", "B", "B", "B", "B", "B", "B", "B", "B", "B", "B", "B", "V", "V", "V", "V", "V", "V", "V", "V", "V", "V", "V", "V", "V", "V", "V", "V", "B", "B", "B", "B", "B", "B", "B", "B", "B", "B", "B", "B", "B", "B", "B", "B", "V", "V", "V", "V", "V", "V", "V", "V"], "cartesian_positions_angstrom": [[4.788, 6.277, -15.833], [0.774, 1.762, -15.826], [0.778, 10.789, -15.826], [4.788, 9.29, -15.826], [0.772, 4.772, -15.823], [0.778, 7.778, -15.82], [6.468, 7.781, -15.824], [6.473, 10.794, -15.818], [2.458, 6.275, -15.821], [4.791, 3.262, -15.813], [2.457, 0.259, -15.818], [2.459, 9.287, -15.82], [2.457, 3.266, -15.817], [4.791, 0.26, -15.811], [6.468, 4.77, -15.813], [6.468, 1.766, -15.808], [4.087, 4.769, -14.362], [0.074, 3.267, -14.347], [4.094, 7.783, -14.348], [0.079, 0.253, -14.341], [0.086, 9.278, -14.34], [4.1, 10.8, -14.338], [5.81, 9.292, -14.336], [1.8, 10.789, -14.333], [5.803, 6.275, -14.336], [1.791, 1.768, -14.328], [0.079, 6.279, -14.331], [1.783, 4.768, -14.328], [1.802, 7.777, -14.324], [5.817, 0.257, -14.316], [4.103, 1.766, -14.312], [5.803, 3.276, -14.293], [0.775, 1.748, -12.935], [0.796, 10.795, -12.933], [4.807, 9.268, -12.93], [4.778, 6.239, -12.94], [0.786, 4.759, -12.912], [0.812, 7.78, -12.9], [4.831, 0.264, -12.885], [4.785, 3.358, -12.862], [6.469, 7.785, -12.875], [2.453, 0.267, -12.854], [2.438, 3.265, -12.801], [2.453, 6.232, -12.802], [2.443, 9.294, -12.791], [6.461, 1.761, -12.784], [6.449, 10.77, -12.785], [6.423, 4.814, -12.774], [4.164, 7.73, -11.576], [0.162, 0.24, -11.568], [0.093, 3.251, -11.561], [4.112, 10.786, -11.554], [0.107, 9.283, -11.545], [4.13, 1.83, -11.519], [0.145, 6.275, -11.512], [4.044, 4.866, -11.45], [5.898, 5.824, -10.062], [2.002, 2.448, -10.054], [2.036, 9.854, -10.021], [6.024, 10.215, -10.009], [2.223, 6.041, -9.965], [6.081, 1.916, -9.962], [1.926, 0.099, -8.827], [6.015, 7.994, -8.732], [6.02, 3.939, -8.501], [2.066, 7.976, -8.47], [5.994, 0.02, -8.425], [2.012, 4.17, -8.37], [3.887, 0.012, -7.178], [7.994, 8.018, -7.179], [0.046, 0.01, -7.151], [4.093, 8.028, -7.125], [7.995, 4.001, -7.042], [4.048, 4.019, -7.032], [3.998, 1.977, -5.678], [4.038, 6.045, -5.664], [4.01, 10.054, -5.708], [0.013, 1.98, -5.668], [-0.018, 6.043, -5.683], [0.008, 10.026, -5.718], [6.02, 10.033, -4.257], [6.02, 2.007, -4.257], [6.02, 6.02, -4.257], [2.007, 10.033, -4.257], [2.007, 2.007, -4.257], [2.007, 6.02, -4.257], [6.02, 12.04, -2.838], [6.02, 4.013, -2.838], [6.02, 8.027, -2.838], [2.007, 12.04, -2.838], [2.007, 4.013, -2.838], [2.007, 8.027, -2.838], [0.0, 8.027, -1.419], [0.0, 0.0, -1.419], [0.0, 4.013, -1.419], [4.013, 8.027, -1.419], [4.013, 0.0, -1.419], [4.013, 4.013, -1.419], [0.0, 10.033, 0.0], [0.0, 2.007, 0.0], [0.0, 6.02, 0.0], [4.013, 10.033, 0.0], [4.013, 2.007, 0.0], [4.013, 6.02, 0.0], [2.007, 6.02, 1.419], [2.007, 10.033, 1.419], [2.007, 2.007, 1.419], [6.02, 6.02, 1.419], [6.02, 10.033, 1.419], [6.02, 2.007, 1.419], [2.007, 8.027, 2.838], [2.007, 12.04, 2.838], [2.007, 4.013, 2.838], [6.02, 8.027, 2.838], [6.02, 12.04, 2.838], [6.02, 4.013, 2.838], [4.013, 4.013, 4.257], [4.013, 8.027, 4.257], [4.013, 0.0, 4.257], [8.027, 4.013, 4.257], [8.027, 8.027, 4.257], [8.027, 0.0, 4.257], [3.995, 6.009, 5.687], [3.995, 10.043, 5.688], [4.015, 2.006, 5.698], [8.039, 6.028, 5.694], [8.038, 10.024, 5.694], [8.008, 2.006, 5.651], [6.01, 6.02, 7.085], [6.011, 10.028, 7.087], [1.958, 2.001, 7.076], [6.048, 2.002, 7.106], [2.01, 5.994, 7.162], [2.008, 10.052, 7.162], [5.992, 8.023, 8.508], [6.068, 4.031, 8.509], [6.07, 12.014, 8.513], [2.137, 8.022, 8.585], [1.926, 3.937, 8.572], [1.923, 0.065, 8.576], [0.02, 8.015, 9.803], [4.016, 3.852, 9.822], [4.016, 0.146, 9.822], [7.981, 3.948, 10.132], [7.979, 0.05, 10.141], [4.133, 8.02, 10.176], [8.007, 9.883, 11.358], [8.004, 6.146, 11.359], [4.059, 5.723, 11.36], [4.06, 10.316, 11.361], [4.451, 1.998, 11.406], [7.026, 2.004, 11.535], [1.896, 3.484, 12.842], [1.896, 0.496, 12.843], [1.955, 9.521, 12.856], [1.953, 6.496, 12.858], [5.968, 4.993, 12.867], [5.97, 11.025, 12.869], [5.91, 8.01, 12.894], [5.898, 1.989, 13.534], [3.69, 1.988, 14.052], [7.61, 3.422, 14.104], [7.61, 0.554, 14.106], [7.647, 6.492, 14.101], [7.647, 9.526, 14.102], [3.637, 11.003, 14.111], [3.637, 5.014, 14.111], [3.626, 8.009, 14.184], [5.305, 0.534, 14.184], [5.304, 3.444, 14.184], [1.24, 8.009, 14.217], [1.258, 11.045, 14.221], [1.257, 4.974, 14.222], [1.283, 1.99, 14.236], [5.289, 6.507, 14.252], [5.289, 9.513, 14.253], [4.279, 3.492, 15.623], [4.279, 0.487, 15.623], [0.251, 4.988, 15.625], [0.252, 11.03, 15.625], [0.249, 8.01, 15.637], [1.976, 3.497, 15.638], [1.976, 0.483, 15.639], [1.968, 9.514, 15.643], [1.968, 6.506, 15.643], [4.276, 6.499, 15.648], [4.275, 9.52, 15.649], [0.279, 1.99, 15.653], [5.983, 4.989, 15.653], [5.984, 11.032, 15.654], [5.988, 8.01, 15.66], [5.989, 1.99, 15.73], [3.609, 1.991, 17.124], [3.609, 4.997, 17.127], [3.609, 11.025, 17.128], [7.623, 9.52, 17.127], [7.623, 6.502, 17.127], [7.624, 3.495, 17.129], [7.625, 0.486, 17.129], [1.276, 4.999, 17.128], [1.276, 11.022, 17.128], [1.276, 8.01, 17.13], [3.612, 8.011, 17.136], [1.284, 1.991, 17.138], [5.285, 0.477, 17.142], [5.293, 6.501, 17.14], [5.285, 3.503, 17.141], [5.293, 9.52, 17.14], [1.962, 9.517, 18.613], [5.975, 8.012, 18.62], [1.962, 0.486, 18.617], [5.976, 11.022, 18.62], [1.962, 3.497, 18.616], [5.973, 1.991, 18.622], [1.962, 6.507, 18.613], [5.975, 5.001, 18.619], [4.288, 9.519, 18.62], [0.273, 8.011, 18.614], [4.284, 0.486, 18.62], [0.275, 11.021, 18.615], [4.284, 3.496, 18.619], [0.276, 1.991, 18.62], [4.288, 6.504, 18.619], [0.274, 5.001, 18.615], [5.294, 9.518, 20.104], [1.282, 8.012, 20.099], [5.293, 0.486, 20.104], [1.281, 11.021, 20.1], [5.294, 3.497, 20.102], [1.281, 1.992, 20.102], [5.295, 6.507, 20.102], [1.281, 5.003, 20.1], [7.622, 9.517, 20.1], [3.608, 8.013, 20.101], [7.621, 0.486, 20.1], [3.608, 11.022, 20.102], [7.622, 3.498, 20.1], [3.607, 1.991, 20.102], [7.622, 6.507, 20.099], [3.608, 5.002, 20.1], [1.961, 9.518, 21.586], [5.975, 8.014, 21.587], [1.96, 0.487, 21.586], [5.974, 11.023, 21.59], [1.96, 3.498, 21.585], [5.974, 1.992, 21.587], [1.961, 6.508, 21.585], [5.974, 5.003, 21.586], [4.288, 9.518, 21.589], [0.275, 8.012, 21.584], [4.287, 0.485, 21.589], [0.274, 11.022, 21.585], [4.287, 3.497, 21.585], [0.273, 1.992, 21.586], [4.287, 6.509, 21.585], [0.274, 5.002, 21.585], [5.295, 9.52, 23.075], [1.282, 8.013, 23.068], [5.294, 0.487, 23.075], [1.281, 11.024, 23.069], [5.295, 3.496, 23.066], [1.28, 1.992, 23.069], [5.295, 6.511, 23.067], [1.282, 5.002, 23.07], [7.621, 9.518, 23.069], [3.608, 8.016, 23.073], [7.62, 0.488, 23.069], [3.607, 11.023, 23.077], [7.62, 3.498, 23.071], [3.607, 1.991, 23.068], [7.621, 6.507, 23.07], [3.608, 5.004, 23.065]]}, "structure_relaxed_in_r2scan": {"lattice_angstrom": [[8.027, 0.0, 0.0], [0.0, 12.04, 0.0], [-0.526, -2.766, 40.319]], "species": ["B", "B", "B", "B", "B", "B", "V", "V", "V", "B", "V", "V", "V", "B", "V", "V", "V", "V", "V", "V", "V", "V", "B", "B", "B", "B", "V", "B", "B", "B", "V", "B", "B", "B", "B", "B", "B", "B", "B", "B", "V", "V", "V", "V", "V", "V", "V", "V", "Ge", "Ge", "Ge", "Ge", "Ge", "Ge", "Ge", "V", "Ge", "Ge", "Ge", "Ge", "Ge", "Ge", "Ge", "Ge", "Ge", "Ge", "Ge", "Ge", "Ge", "Ge", "Ge", "Ge", "Ge", "Ge", "Ge", "Ge", "Ge", "Ge", "Ge", "Ge", "Ge", "Ge", "Ge", "Ge", "Ge", "Ge", "Ge", "Ge", "Ge", "Ge", "Ge", "Ge", "Ge", "Ge", "Ge", "Ge", "Ge", "Ge", "Ge", "Ge", "Ge", "Ge", "Ge", "Ge", "Ge", "Ge", "Ge", "Ge", "Ge", "Ge", "Ge", "Ge", "Ge", "Ge", "Ge", "Ge", "Ge", "Ge", "Ge", "Ge", "Ge", "Ge", "Ge", "Ge", "Ge", "Ge", "Ge", "Ge", "Ge", "Ge", "Ge", "Ge", "Ge", "Ge", "Ge", "Ge", "Ge", "Ge", "Ge", "Ge", "Ge", "Ge", "Ge", "Ge", "Ge", "Ge", "Ge", "Ge", "Ge", "Ge", "Ge", "Ge", "Ge", "Ge", "Ge", "Ge", "Ge", "Ge", "Ge", "B", "V", "V", "V", "V", "V", "V", "V", "V", "B", "B", "B", "B", "B", "B", "B", "B", "B", "B", "B", "B", "B", "V", "V", "V", "V", "B", "B", "B", "V", "V", "V", "V", "V", "V", "V", "V", "V", "V", "V", "B", "B", "B", "V", "B", "B", "B", "B", "B", "V", "V", "V", "V", "V", "V", "V", "V", "B", "B", "B", "B", "B", "B", "B", "B", "B", "B", "B", "B", "B", "B", "B", "B", "V", "V", "V", "V", "V", "V", "V", "V", "V", "V", "V", "V", "V", "V", "V", "V", "B", "B", "B", "B", "B", "B", "B", "B", "B", "B", "B", "B", "B", "B", "B", "B", "V", "V", "V", "V", "V", "V", "V", "V"], "cartesian_positions_angstrom": [[4.809, 6.258, -15.815], [0.796, 1.752, -15.805], [0.801, 10.773, -15.805], [4.811, 9.278, -15.81], [0.789, 4.758, -15.799], [0.8, 7.766, -15.797], [6.493, 7.766, -15.8], [6.498, 10.78, -15.784], [2.477, 6.259, -15.783], [4.808, 3.249, -15.794], [2.481, 0.246, -15.793], [2.481, 9.273, -15.779], [2.478, 3.256, -15.778], [4.812, 0.246, -15.798], [6.49, 4.753, -15.778], [6.494, 1.752, -15.777], [4.091, 4.75, -14.334], [0.082, 3.254, -14.311], [4.107, 7.768, -14.349], [0.088, 0.237, -14.34], [0.101, 9.26, -14.302], [4.117, 10.788, -14.312], [5.821, 9.278, -14.322], [1.814, 10.777, -14.311], [5.813, 6.26, -14.32], [1.805, 1.756, -14.307], [0.093, 6.263, -14.289], [1.798, 4.754, -14.301], [1.823, 7.759, -14.302], [5.838, 0.243, -14.304], [4.121, 1.746, -14.291], [5.818, 3.263, -14.271], [0.78, 1.723, -12.905], [0.804, 10.783, -12.9], [4.817, 9.259, -12.906], [4.776, 6.236, -12.928], [0.804, 4.748, -12.88], [0.831, 7.773, -12.88], [4.861, 0.243, -12.876], [4.787, 3.328, -12.856], [6.468, 7.77, -12.884], [2.456, 0.253, -12.868], [2.445, 3.261, -12.782], [2.472, 6.224, -12.784], [2.455, 9.267, -12.76], [6.476, 1.748, -12.772], [6.463, 10.763, -12.768], [6.404, 4.805, -12.743], [4.187, 7.728, -11.565], [0.154, 0.222, -11.558], [0.069, 3.274, -11.514], [4.087, 10.823, -11.498], [0.06, 9.215, -11.484], [4.103, 1.786, -11.497], [0.134, 6.281, -11.467], [4.073, 4.828, -11.44], [5.82, 5.873, -10.024], [2.039, 2.538, -10.092], [2.036, 9.836, -10.061], [6.037, 10.241, -10.032], [2.263, 6.02, -10.001], [6.061, 1.938, -9.983], [1.91, 0.116, -8.894], [6.019, 8.035, -8.722], [5.993, 3.956, -8.504], [2.061, 7.964, -8.495], [5.986, 0.038, -8.443], [1.964, 4.198, -8.359], [3.871, 0.021, -7.197], [8.004, 8.024, -7.176], [0.054, 0.023, -7.172], [4.086, 8.034, -7.127], [7.964, 4.007, -7.019], [4.021, 4.016, -7.038], [3.99, 1.977, -5.681], [4.037, 6.046, -5.669], [4.007, 10.063, -5.713], [0.013, 1.978, -5.668], [-0.027, 6.054, -5.676], [0.014, 10.037, -5.726], [6.02, 10.033, -4.257], [6.02, 2.007, -4.257], [6.02, 6.02, -4.257], [2.007, 10.033, -4.257], [2.007, 2.007, -4.257], [2.007, 6.02, -4.257], [6.02, 12.04, -2.838], [6.02, 4.013, -2.838], [6.02, 8.027, -2.838], [2.007, 12.04, -2.838], [2.007, 4.013, -2.838], [2.007, 8.027, -2.838], [0.0, 8.027, -1.419], [0.0, 0.0, -1.419], [0.0, 4.013, -1.419], [4.013, 8.027, -1.419], [4.013, 0.0, -1.419], [4.013, 4.013, -1.419], [0.0, 10.033, 0.0], [0.0, 2.007, 0.0], [0.0, 6.02, 0.0], [4.013, 10.033, 0.0], [4.013, 2.007, 0.0], [4.013, 6.02, 0.0], [2.007, 6.02, 1.419], [2.007, 10.033, 1.419], [2.007, 2.007, 1.419], [6.02, 6.02, 1.419], [6.02, 10.033, 1.419], [6.02, 2.007, 1.419], [2.007, 8.027, 2.838], [2.007, 12.04, 2.838], [2.007, 4.013, 2.838], [6.02, 8.027, 2.838], [6.02, 12.04, 2.838], [6.02, 4.013, 2.838], [4.013, 4.013, 4.257], [4.013, 8.027, 4.257], [4.013, 0.0, 4.257], [8.027, 4.013, 4.257], [8.027, 8.027, 4.257], [8.027, 0.0, 4.257], [3.985, 6.007, 5.687], [3.985, 10.045, 5.688], [4.014, 2.006, 5.705], [8.033, 6.031, 5.701], [8.033, 10.021, 5.701], [8.018, 2.006, 5.643], [5.998, 6.031, 7.089], [5.998, 10.015, 7.089], [1.957, 2.002, 7.084], [6.062, 2.003, 7.099], [2.004, 6.005, 7.172], [2.004, 10.042, 7.173], [5.974, 8.022, 8.54], [6.081, 4.034, 8.494], [6.084, 12.011, 8.496], [2.152, 8.022, 8.606], [1.928, 3.941, 8.583], [1.927, 0.064, 8.585], [0.029, 8.018, 9.822], [4.039, 3.852, 9.826], [4.041, 0.144, 9.826], [7.969, 3.987, 10.138], [7.97, 0.012, 10.144], [4.138, 8.019, 10.248], [8.025, 9.872, 11.398], [8.023, 6.161, 11.397], [4.041, 5.687, 11.403], [4.042, 10.349, 11.404], [4.47, 1.998, 11.413], [7.048, 2.001, 11.492], [1.926, 3.501, 12.835], [1.926, 0.483, 12.836], [1.998, 9.47, 12.83], [1.997, 6.553, 12.832], [6.011, 4.97, 12.831], [6.012, 11.055, 12.832], [5.936, 8.012, 12.896], [5.9, 1.992, 13.463], [3.685, 1.992, 14.051], [7.632, 3.432, 14.118], [7.632, 0.552, 14.118], [7.647, 6.506, 14.106], [7.648, 9.518, 14.105], [3.642, 11.003, 14.1], [3.642, 5.022, 14.099], [3.638, 8.012, 14.212], [5.302, 0.533, 14.161], [5.302, 3.452, 14.161], [1.226, 8.012, 14.217], [1.276, 11.038, 14.207], [1.276, 4.985, 14.207], [1.292, 1.992, 14.217], [5.296, 6.515, 14.233], [5.296, 9.51, 14.233], [4.286, 3.492, 15.603], [4.286, 0.493, 15.603], [0.264, 4.99, 15.615], [0.264, 11.034, 15.614], [0.252, 8.012, 15.64], [1.988, 3.5, 15.638], [1.988, 0.484, 15.638], [1.974, 9.512, 15.629], [1.974, 6.511, 15.629], [4.284, 6.507, 15.644], [4.283, 9.517, 15.644], [0.286, 1.991, 15.638], [5.992, 4.987, 15.632], [5.991, 11.037, 15.633], [6.006, 8.013, 15.673], [6.002, 1.991, 15.688], [3.608, 1.992, 17.098], [3.61, 4.998, 17.095], [3.609, 11.025, 17.096], [7.621, 9.522, 17.103], [7.621, 6.502, 17.104], [7.624, 3.495, 17.104], [7.624, 0.487, 17.105], [1.278, 5.002, 17.121], [1.278, 11.021, 17.12], [1.277, 8.012, 17.126], [3.608, 8.012, 17.125], [1.281, 1.991, 17.128], [5.286, 0.481, 17.125], [5.293, 6.5, 17.132], [5.287, 3.502, 17.124], [5.293, 9.523, 17.132], [1.967, 9.518, 18.597], [5.978, 8.013, 18.602], [1.966, 0.487, 18.597], [5.98, 11.025, 18.601], [1.966, 3.495, 18.598], [5.977, 1.991, 18.598], [1.966, 6.505, 18.597], [5.98, 4.998, 18.6], [4.289, 9.521, 18.603], [0.274, 8.012, 18.6], [4.287, 0.487, 18.596], [0.278, 11.022, 18.599], [4.287, 3.495, 18.596], [0.277, 1.991, 18.6], [4.289, 6.503, 18.602], [0.278, 5.0, 18.6], [5.292, 9.519, 20.085], [1.278, 8.012, 20.082], [5.289, 0.486, 20.083], [1.279, 11.023, 20.082], [5.29, 3.496, 20.08], [1.277, 1.991, 20.084], [5.292, 6.506, 20.083], [1.279, 5.0, 20.083], [7.614, 9.517, 20.075], [3.601, 8.013, 20.08], [7.613, 0.488, 20.074], [3.601, 11.022, 20.074], [7.614, 3.494, 20.074], [3.6, 1.99, 20.073], [7.615, 6.504, 20.076], [3.601, 5.002, 20.072], [1.963, 9.517, 21.564], [5.976, 8.013, 21.565], [1.961, 0.486, 21.567], [5.975, 11.025, 21.568], [1.961, 3.495, 21.569], [5.972, 1.99, 21.565], [1.962, 6.506, 21.567], [5.974, 4.998, 21.562], [4.285, 9.52, 21.562], [0.272, 8.011, 21.56], [4.283, 0.485, 21.561], [0.271, 11.022, 21.559], [4.284, 3.494, 21.556], [0.268, 1.991, 21.561], [4.284, 6.507, 21.558], [0.271, 5.0, 21.561], [5.289, 9.52, 23.046], [1.275, 8.011, 23.04], [5.284, 0.486, 23.048], [1.273, 11.024, 23.042], [5.287, 3.493, 23.038], [1.269, 1.989, 23.046], [5.288, 6.508, 23.037], [1.274, 5.0, 23.045], [7.612, 9.517, 23.043], [3.598, 8.015, 23.043], [7.607, 0.486, 23.043], [3.596, 11.021, 23.046], [7.609, 3.496, 23.046], [3.595, 1.987, 23.039], [7.612, 6.505, 23.046], [3.597, 5.001, 23.035]]}}], "notes_on_the_results": {"notes": ["at hole barriers under 0.02 eV the Fermi level is inside r²SCAN's own valence band, whose holes may hold the barrier up"]}, "run_times": ["structure search with the learned potential PET-MAD, 8 runs (118 to 272 atoms): 751 to 1,247 s each on 16 vCPUs (AMD EPYC, Intel Xeon).", "r²SCAN relaxation in our DFT code (217 atoms): 310 s on 16 vCPUs (AMD EPYC).", "r²SCAN single point in our DFT code (217 atoms): 423 s on 60 vCPUs (AMD EPYC).", "r²SCAN relaxation in our DFT code (272 atoms): 547 s on 60 vCPUs (AMD EPYC).", "r²SCAN single point in our DFT code (272 atoms): 180 s on 60 vCPUs (AMD EPYC)."]}